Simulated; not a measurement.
{"formula": "Co4SbAs3", "space_group": "Pm", "property": "Mössbauer parameters", "of": {"nucleus": "121Sb"}, "method": {"name": "r²SCAN", "program": "dft", "known_error": "In our tests its isomer shifts missed 16 measured ones by 0.5 mm/s on average, and its quadrupole couplings missed 83 measured ones of various elements, three of them Sb's, by 10% in the median."}, "notes": ["The parameters are for atoms at rest. Velocities are for the γ ray of 37.13 keV. The coupling is eQVzz, for the ground level's tabulated quadrupole moment Q of −543 mb (Stone, IAEA, INDC(NDS)-0833, 2021).", "The hyperfine field rests on the calculated magnetic order, leaves out its orbital and dipolar parts, and isn't given as a value. At Sb in Pd₂MnSb it was 15% too large (Phys. Rev. C 13, OSTI 7362589).", "The isomer shift is against InSb, from the density at the nucleus by a straight line that is fitted to the measured shifts of 16 sites. In our tests that line put InSb itself at +0.47 mm/s, and not at zero. How well it ranks similar crystals hasn't been tested.", "Spin–orbit coupling is left out, which can move the gradients at and beside Sb. In our tests it moved some heavy elements' by next to nothing, and Bi's in Bi₂Se₃ by over half.", "The gradients are those of the magnetic state, whose order, uneven filling of the orbitals or slight distortion can give a site a gradient or an asymmetry that the structure's symmetry forbids.", "The remaining notes are on the crystal's structure and ground state.", "r²SCAN puts the magnetic metals Cr, Fe and Co too low in energy beside many of their compounds, so one that has been made can seem unstable, most of all where that element is among its competing phases."], "caution": "The crystal's structure or ground state is in some doubt; see the notes after the results.", "structure": {"cell": {"a": 5.048, "b": 3.614, "c": 6.294, "beta": 90.1}, "sites": [["Co", "1a", 0, 0, 0], ["Co", "1a", 0.4935, 0, 0.012], ["Co", "1b", 0.003, 0.5, 0.4847], ["Co", "1b", 0.4872, 0.5, 0.4663], ["Sb", "1a", 0.7352, 0, 0.6607], ["As", "1a", 0.2351, 0, 0.3251], ["As", "1b", 0.2495, 0.5, 0.8253], ["As", "1b", 0.7557, 0.5, 0.1591]], "relaxed_in": "r²SCAN", "starting_structure": "a calculated one from the Open Quantum Materials Database"}, "values": {"sites": {"Sb": {"isomer_shift_mm_per_s": 1.11, "quadrupole_coupling_mm_per_s": -5.36, "Vzz_1e21_V_per_m2": 12.2, "asymmetry": 0.54, "Vzz_axis": "at 55° to its shortest bond (to Co)", "contact_hyperfine_field_T": null}}}, "ground_state": {"method": "r²SCAN", "program": "dft", "energy_above_hull_meV_per_atom": 80, "magnetic_order": "ferrimagnetic"}, "notes_on_the_results": {"notes": ["At Sb the calculation gives a contact hyperfine field of size 0.2 T.", "By Löwdin's projections, Sb's valence shell holds 1.63 s and 3.36 p electrons, of which the p orbital along the axis of Vzz holds 1.06 electrons, and the two across it 1.15 each on average. These counts move charge from anions to cations, so they compare only between sites with like neighbours, and to about 0.03 electron. In our tests an imbalance of under 0.2 electron followed the gradient poorly. In a few test crystals an s electron was worth about −19 mm/s of shift, and a p electron +1.", "The remaining notes are on the crystal's structure and ground state.", "DFT often gives a metal weak moments that the real one lacks, so this one's may not be real."]}, "run_times": {"this_property": ["r²SCAN single point with electric field gradients, 2 runs (8 atoms, spin-polarised): 2.6 min (1,638 k-points) and 9.2 min (3,360 k-points) on 16 vCPUs.", "r²SCAN single point (8 atoms, 720 k-points, spin-polarised): 2.3 min on 16 vCPUs (Intel Xeon).", "Together these used 3.8 vCPU-hours."]}}